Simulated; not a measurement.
{"formula": "Ca3Mg2Ni13", "space_group": "R-3m", "property": "plasma frequency and Fermi velocity", "method": {"name": "r²SCAN", "program": "The DFT code and BoltzTraP2 26.3.1", "known_error": "In our tests on 28 metals, its plasma frequencies missed the measured ones by 13% in the median and were mostly too high, most of all in the magnets Fe and FeSn, at 1.7 and 2.6 times the measured."}, "notes": ["BoltzTraP2 interpolated the bands from 256 irreducible k-points. The sums over the Fermi surface are at 300 K, without spin–orbit coupling. The plasma frequency is Drude's, unscreened. All electrons are taken to have one mean free path λ, which isn't calculated. Correlations that make electrons heavier are left out.", "These are the figures of the magnetic order that is given, and can change much with that order.", "The remaining notes are on the crystal's structure and ground state.", "r²SCAN can give a metal moments that are too large, or that the real one lacks, and can choose the wrong order."], "structure": {"cell": {"a": 4.893, "c": 35.835}, "sites": [["Ca", "3a", 0, 0, 0], ["Ca", "6c", 0, 0, 0.4571], ["Mg", "6c", 0, 0, 0.0915], ["Ni", "6c", 0, 0, 0.2229], ["Ni", "6c", 0, 0, 0.3342], ["Ni", "9d", 0.5, 0, 0.5], ["Ni", "18h", 0.1654, 0.8346, 0.279]], "relaxed_in": "r²SCAN", "starting_structure": "a calculated one from the Materials Project"}, "values": {"plasma_frequency_eV": 3.05, "rms_fermi_velocity_1e5_m_per_s": 2.61, "resistivity_times_mean_free_path_1e-16_ohm_m2": 15.6, "lowest_plasma_frequency_eV": 2.62, "highest_plasma_frequency_eV": 3.25, "resistivity_times_mean_free_path_along_best_axis_1e-16_ohm_m2": 14.3, "resistivity_times_mean_free_path_along_worst_axis_1e-16_ohm_m2": 18.9, "spin_polarisation_of_current_percent": 17}, "ground_state": {"method": "r²SCAN", "program": "dft", "energy_above_hull_meV_per_atom": 19, "magnetic_order": "ferromagnetic"}, "notes_on_the_results": {"notes": ["The plasma frequency is 3.25 eV in the ab plane and 2.62 along c, with a root mean square of 3.05.", "The resistivity times λ is 14.3 × 10⁻¹⁶ Ω m² in the ab plane and 18.9 along c, with a harmonic mean of 15.6.", "The mean plasma frequency is 2.33 eV for the majority spin and 1.97 eV for the minority spin, which add in squares. In these sums the two spins have 0.22 and 0.50 states per eV and atom, with root-mean-square velocities of 3.58 and 2.02 × 10⁵ m/s. With one relaxation time, the current's spin polarisation is 17%, in favour of the majority spin."]}, "run_times": {"this_property": ["r²SCAN single point with band energies, 7 runs (18 atoms, 400 k-points, spin-polarised): from 34 s (bands at 48 k-points) to 1.7 min (bands at 256 k-points) on 16 vCPUs (Intel Xeon), summing to 8.2 min.", "BoltzTraP2, band interpolation and Boltzmann transport, 3 runs (18 atoms, 30 bands): from 5 s (48 irreducible k-points) to 7 s (256 irreducible k-points) on 4 vCPUs, summing to 17 s.", "Together these used 2.2 vCPU-hours."]}}